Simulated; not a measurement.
{"formula": "Ba2InGaSe5", "space_group": "Cmc2_1", "property": "orbital make-up of the electronic states", "method": {"name": "r²SCAN+rVV10, with Löwdin's projections of the states", "program": "our DFT code", "known_error": "In our tests on 61 crystals, our DFT code and VASP agreed within 0.05 eV on a centre and 1 point on a share nine times in ten, but another choice of orbitals often changes a share by 10 to 60% of itself, and typically moves a centre by 0.1 eV, or by 0.3 for an early metal's d and 0.7 for a metal's p."}, "notes": ["Our DFT code projects the states on free atoms' orbitals, made orthogonal by Löwdin's method, and our own script averages over energy, so counts and shares are approximate.", "A shell's centre is the mean energy of the middle 80% of its filled states, over all its element's atoms, and its marks are the means around their 10% and 90% points. Its count includes its share of the bonds, so a formally empty shell has one too.", "Energies are from the valence-band top, and states are counted down to −17 eV. A shell may have gaps between its marks, so its centre is a mean and needn't be a level. Weight in a distant band can pull a mark far out, and the centre too.", "The shares of the highest filled and the lowest empty state are means over any states that are degenerate with them. Those within 0.3 eV can differ, since a flatter band nearby can outweigh that state.", "The rest of the states lies in shells that aren't named, such as most elements' outer s, or in no orbital, as between the atoms. Most metals' empty p shells aren't projected on, so their neighbours' counts and shares take in part of that weight.", "The empty d shell of Ba is projected on for the shares, and not for the counts.", "The d shell of Ba is wide enough to take in part of the neighbours' states, so its weight in the filled states can be too high.", "These states are calculated without spin–orbit coupling, which would split Ba 5p, In 5p and Se 4p.", "The remaining notes are on the crystal's structure and ground state.", "The gap in r²SCAN+rVV10 is typically 20 to 30% too narrow, by our tests."], "structure": {"cell": {"a": 4.103, "b": 19.415, "c": 12.878}, "sites": [["Ba", "4a", 0, 0.1162, 0], ["Ba", "4a", 0, 0.1232, 0.3791], ["In", "4a", 0, 0.2212, 0.6605], ["Ga", "4a", 0, 0.4377, 0.2424], ["Se", "4a", 0, 0.0463, 0.6372], ["Se", "4a", 0, 0.286, 0.0206], ["Se", "4a", 0, 0.3163, 0.3013], ["Se", "4a", 0, 0.3539, 0.6884], ["Se", "4a", 0, 0.4965, 0.4033]], "relaxed_in": "r²SCAN+rVV10", "starting_structure": "a calculated one from the Alexandria database"}, "values": {"filled_shells": {"Ba 5p": {"electrons_per_atom": 6.0, "centre_eV": -12.14, "lower_mark_eV": -12.9, "upper_mark_eV": -11.1}, "In 5s": {"electrons_per_atom": 1.0, "centre_eV": -5.43, "lower_mark_eV": -11.3, "upper_mark_eV": -4.0}, "In 5p": {"electrons_per_atom": 1.6, "centre_eV": null, "lower_mark_eV": null, "upper_mark_eV": -1.5}, "Ga 4s": {"electrons_per_atom": 1.0, "centre_eV": -6.69, "lower_mark_eV": -12.9, "upper_mark_eV": -4.6}, "Ga 4p": {"electrons_per_atom": 1.7, "centre_eV": null, "lower_mark_eV": null, "upper_mark_eV": -1.6}, "Se 4p": {"electrons_per_atom": 4.9, "centre_eV": -1.62, "lower_mark_eV": -4.2, "upper_mark_eV": -0.5}}, "shares_within_0.3_eV_of_the_valence_band_top_percent": {"Se 4p": 93, "Ba 5d": 4, "Ga 4p": 1, "the rest": 2}, "shares_within_0.3_eV_of_the_conduction_band_bottom_percent": {"Se 4p": 27, "In 5s": 21, "Ga 4s": 19, "Ba 5d": 9, "Ga 4p": 9, "In 5p": 4, "the rest": 11}, "shares_of_the_highest_filled_state_percent": {"Se 4p": 94, "Ba 5d": 3, "the rest": 2}, "shares_of_the_lowest_empty_state_percent": {"Ga 4s": 30, "Se 4p": 27, "In 5s": 12, "Ga 4p": 11, "Ba 5d": 7, "In 5p": 3, "the rest": 11}}, "ground_state": {"method": "r²SCAN+rVV10", "program": "our DFT code", "energy_above_hull_meV_per_atom": 30, "magnetic_order": "none"}, "notes_on_the_results": {"notes": ["Part of In 5p lies far down, among the s bands, which pull its lower mark down to −12.7 eV, and can pull its centre too, which comes out at −5.17 eV, so neither is given as a value.", "Part of Ga 4p lies far down, among the s bands, which pull its lower mark down to −12.6 eV, and can pull its centre too, which comes out at −5.29 eV, so neither is given as a value.", "The highest energy at which Ba 5p holds most of the states is −11.90 eV, with no empty range between that and the next filled states."]}, "run_times": {"this_property": ["Our DFT code, r²SCAN+rVV10 single point with density of states, 2 runs (18 atoms, 108 k-points, 980-point k-mesh for the density of states): 3.0 to 4.1 min each on 16 vCPUs (AMD EPYC).", "Of these, the runs added for the analysis of the shells (methods run: r²SCAN+rVV10) used 48 vCPU-minutes.", "Of these, the runs added for the analysis of the band edges (methods run: r²SCAN+rVV10) used 66 vCPU-minutes.", "A calculation may also rest on runs that weren't added for it."]}}